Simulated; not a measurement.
{"formula": "Zr3Zn2", "space_group": "C2/m", "property": "optical response and colour of a metal", "method": {"name": "r²SCAN", "program": "dft", "known_error": "In our tests on 21 metals, its reflectance near 633 nm missed the measured one by 4 percentage points in the median, but by 19 to 28 in copper, TiN and AuAl₂, and in an earlier test by 38 in VN."}, "notes": ["The spectrum is that of independent particles, without local fields or spin–orbit coupling. The free electrons' damping isn't calculated, but taken as 0.1 eV. The transitions between bands are smeared by 0.1 eV, and their lifetimes, which would smooth peaks and dips, are left out.", "A reflectance is a flat surface's at normal incidence, and the colour is that of its mirror reflection in daylight. They and ε are means over polarisations. The film is free-standing and has that mean ε, and the sunlight is AM1.5G. The sphere is far smaller than the wavelength, and a value for a range is a mean over photon energy.", "The lowest plasmon is taken as the first energy at which ε₁ rises through zero with an ε₂ under 2, or under 5 if that zero is sharp. The strongest peak of energy loss can lie far higher. Over 8 eV ε₁ often grazes zero, so the plasmon can be many eV wide, and another zero could have counted. Its energy hasn't been tested against measurement."], "caution": "The crystal's structure or ground state is in some doubt; see the notes after the results.", "structure": {"cell": {"a": 14.211, "b": 4.722, "c": 5.865, "beta": 97.23}, "sites": [["Zr", "4i", 0.0201, 0, 0.2564], ["Zr", "4i", 0.2068, 0, 0.6415], ["Zr", "4i", 0.3947, 0, 0.0378], ["Zn", "4i", 0.2068, 0, 0.1349], ["Zn", "4i", 0.4087, 0, 0.5226]], "relaxed_in": "r²SCAN", "starting_structure": "a calculated one from the Alexandria database"}, "values": {"unscreened_plasma_energy_of_free_electrons_eV": 2.05, "least_unscreened_plasma_energy_over_polarisations_eV": 1.84, "polarisation_of_plasmon_and_onset": "in the direction in which the crystal conducts best", "lowest_plasmon_eV": 15.1, "interband_onset_eV": null, "reflectance_percent": {"450 nm": 55, "550 nm": 55, "633 nm": 55, "650 nm": 55}, "permittivity_at_633_nm": {"ε1": 2.7, "ε2": 24}, "interband_ε2": {"0.5 eV": 72, "0.75 eV": 50, "1 eV": 40, "1.25 eV": 30, "1.5 eV": 27, "2 eV": 24, "3 eV": 17, "5 eV": 7.0}, "colour_CIELAB": {"L*": 79, "a*": 0, "b*": 0, "C*": 0}, "sunlight_absorbed_by_an_opaque_piece_percent": 42, "daylight_through_a_10_nm_film_percent": 20, "width_of_hyperbolic_range_eV": 0.0, "absorption_of_a_small_sphere_in_water_um2_per_um3": {"400 to 700 nm": 13, "700 to 1350 nm": 4.7}, "mean_interband_ε2_from_800_to_2500_nm": 41}, "ground_state": {"method": "r²SCAN", "program": "dft", "energy_above_hull_meV_per_atom": 54, "magnetic_order": "none"}, "notes_on_the_results": {"notes": ["The free electrons' plasma energy is 2.05 eV (2.3 nearly perpendicular to the ab plane, 2.0 along b and 1.8 at 5° from a). The plasmon is given for light polarised in the direction in which the crystal conducts best. That polarisation's ε₁ first rises through zero at 0.17 eV, but with an ε₂ of 240 that is too damped to count as a plasmon. The lowest zero that is sharp, or has little loss, is the plasmon at 15.10 eV.", "For light polarised in the direction in which the crystal conducts best, the ε₂ of the transitions between bands is already over 1 at 0.3 eV, the lowest energy that is looked at, so no onset is given. A clear window, in which it stays under 1 just above the plasmon, is looked for only where the plasmon lies under 5 eV.", "At 633 nm, by axis, ε is −0.94 + 25i at 39° from c, 4.4 + 24i at 47° from a and 4.8 + 23i along b. Depending on the polarisation, the reflectance runs from 53 to 57%, a contrast of 4 points.", "The absorption of a small sphere of it in water has no strong, clear peak between 0.5 and 5 eV, but rises to 74 μm² per μm³ by 5 eV. The sphere's plasmon needs ε₁ near −3.5 and a small ε₂.", "From 0.3 eV, the lowest energy that is looked at, to 1.23 eV, ε₁ is negative for one polarisation and positive for another, and that is the widest of several such stretches. But to count as hyperbolic it has to be larger in size than ε₂ in both, and no such range is 0.05 eV wide. Within that stretch it comes nearest at 0.30 eV, where ε is −20 + 123i at 42° from c and 30 + 122i at 34° from a.", "The remaining notes are on the crystal's structure and ground state.", "Another structure of this formula, one from Alexandria in space group P4/mmm, lies 40 meV per atom below the crystal."]}, "run_times": {"this_property": ["r²SCAN single point with independent-particle optics (10 atoms, 324 k-points, 148 bands, k·p interpolation between the k-points): 49 s on 16 vCPUs (Intel Xeon)."]}}